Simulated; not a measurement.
{"formula": "Ca2Pd2Zn15", "space_group": "R-3m", "property": "optical response and colour of a metal", "method": {"name": "r²SCAN", "program": "dft", "known_error": "In our tests on 21 metals, its reflectance near 633 nm missed the measured one by 4 percentage points in the median, but by 19 to 28 in copper, TiN and AuAl₂, and in an earlier test by 38 in VN."}, "notes": ["The spectrum is that of independent particles, without local fields or spin–orbit coupling. The free electrons' damping isn't calculated, but taken as 0.1 eV. The transitions between bands are smeared by 0.1 eV, and their lifetimes, which would smooth peaks and dips, are left out.", "A reflectance is a flat surface's at normal incidence, and the colour is that of its mirror reflection in daylight. They and ε are means over polarisations. The film is free-standing and has that mean ε, and the sunlight is AM1.5G. The sphere is far smaller than the wavelength, and a value for a range is a mean over photon energy.", "The lowest plasmon is taken as the first energy at which ε₁ rises through zero with an ε₂ under 2, or under 5 if that zero is sharp. The strongest peak of energy loss can lie far higher. Over 8 eV ε₁ often grazes zero, so the plasmon can be many eV wide, and another zero could have counted. Its energy hasn't been tested against measurement."], "structure": {"cell": {"a": 8.967, "c": 12.917}, "sites": [["Ca", "6c", 0, 0, 0.3391], ["Pd", "6c", 0, 0, 0.1083], ["Zn", "9d", 0.5, 0, 0.5], ["Zn", "18f", 0.2877, 0, 0], ["Zn", "18h", 0.1657, 0.8343, 0.4865]], "relaxed_in": "r²SCAN", "starting_structure": "a calculated one from the Alexandria database"}, "values": {"unscreened_plasma_energy_of_free_electrons_eV": 4.39, "least_unscreened_plasma_energy_over_polarisations_eV": 3.95, "polarisation_of_plasmon_and_onset": "along c", "lowest_plasmon_eV": 11.66, "interband_onset_eV": null, "reflectance_percent": {"450 nm": 64, "550 nm": 66, "633 nm": 73, "650 nm": 74}, "permittivity_at_633_nm": {"ε1": -15, "ε2": 16}, "interband_ε2": {"0.5 eV": 152, "0.75 eV": 89, "1 eV": 67, "1.25 eV": 46, "1.5 eV": 27, "2 eV": 15, "3 eV": 10, "5 eV": 5.3}, "plasmonic_quality_−ε1/ε2_at_633_nm": 0.98, "colour_CIELAB": {"L*": 86, "a*": 2, "b*": 3, "C*": 4}, "sunlight_absorbed_by_an_opaque_piece_percent": 26, "daylight_through_a_10_nm_film_percent": 25, "width_of_hyperbolic_range_eV": 0.0, "absorption_of_a_small_sphere_in_water_um2_per_um3": {"400 to 700 nm": 16, "700 to 1350 nm": 2.5}, "mean_interband_ε2_from_800_to_2500_nm": 70}, "ground_state": {"method": "r²SCAN", "program": "dft", "energy_above_hull_meV_per_atom": 12, "magnetic_order": "none"}, "notes_on_the_results": {"notes": ["The free electrons' plasma energy is 4.39 eV (4.0 across c and 5.1 along c). The plasmon is given for light polarised along c, where the crystal conducts best. With the transitions between bands, the lowest plasmon lies at 11.66 eV, where that polarisation's ε₁ rises through zero and ε₂, with the free electrons' part, is 0.91.", "For light polarised along c, the ε₂ of the transitions between bands is already over 1 at 0.3 eV, the lowest energy that is looked at, so no onset is given. A clear window, in which it stays under 1 just above the plasmon, is looked for only where the plasmon lies under 5 eV.", "At 633 nm, depending on the polarisation, it reflects 70% across c and 78% along c, a contrast of 8 points.", "The absorption of a small sphere of it in water has no strong, clear peak between 0.5 and 5 eV, but rises to 106 μm² per μm³ by 5 eV. The sphere's plasmon needs ε₁ near −3.5 and a small ε₂."]}, "run_times": {"this_property": ["r²SCAN single point with independent-particle optics (19 atoms, 200 k-points, 231 bands, k·p interpolation between the k-points): 4.1 min on 4 vCPUs (AMD EPYC)."]}}